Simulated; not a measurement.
{"formula": "Sr6Mn5O15", "space_group": "R32", "property": "refractive index and optical absorption", "method": {"name": "r²SCAN+U by independent particles, moved to HSE06's gap, without excitons, local fields, phonons or spin–orbit coupling", "program": "dft", "known_error": "We have no test on magnets, and in our tests on 54 other crystals with direct gaps over 1.2 eV, it missed the refractive index measured below the gap by 3% on average."}, "notes": ["In a magnet one shift for all transitions is crude, and those within an ion's own shell, which colour many such crystals, are missing.", "The onsets share the error of HSE06's gap. In our tests on 44 magnetic insulators of 3d metals, HSE06 missed the measured gap, mostly an edge of absorption, by 0.7 eV on average, and was usually too wide.", "The remaining notes are on the crystal's structure and ground state.", "In our tests on oxides, the gap in r²SCAN with a U missed measured ones by 0.5 eV on average, and was about as often too wide as too narrow.", "r²SCAN+U can choose the wrong magnetic order, or give one to a crystal that really has none."], "values": {"refractive_index_at_long_wavelengths": 2.11, "electronic_permittivity": 4.47, "refractive_index_at_589_nm": 2.2, "refractive_index_at_589_nm_by_polarisation": {"across c": 2.13, "along c": 2.34}, "birefringence_at_long_wavelengths": 0.172, "birefringence_at_589_nm": 0.213, "abbe_number": null, "onset_of_direct_absorption_at_1_per_μm_eV": 2.7, "onset_above_band_gap_eV": 0.09, "onset_of_direct_absorption_at_10_per_μm_eV": 3.72, "direct_absorption_at_589_nm_per_μm": 0, "efficiency_of_an_ideal_solar_cell_0.5_μm_thick_by_direct_absorption_percent": 5.7}, "structure": {"cell": {"a": 9.561, "c": 12.683}, "sites": [["Sr", "9d", 0.3546, 0, 0], ["Sr", "9e", 0.6679, 0, 0.5], ["Mn", "3a", 0, 0, 0], ["Mn", "6c", 0, 0, 0.2057], ["Mn", "6c", 0, 0, 0.4037], ["O", "9e", 0.1523, 0, 0.5], ["O", "18f", 0.0116, 0.1635, 0.1246], ["O", "18f", 0.0095, 0.8484, 0.6868]], "relaxed_in": "r²SCAN+U (U = 1.7 eV on Mn)", "starting_structure": "a guess, made by putting other elements into another crystal's structure, and relaxing or resizing it with learned potentials"}, "ground_state": {"method": "r²SCAN+U", "program": "dft", "energy_above_hull_meV_per_atom": 17, "magnetic_order": "antiferromagnetic"}, "notes_on_the_results": {"notes": ["Every transition is moved up by 1.01 eV, which makes the least direct gap 2.62 eV, as in HSE06. That is also its band gap, to within 0.02 eV.", "The transition across r²SCAN+U's least direct gap is forbidden or nearly so: its Kane energy 2|p|²/m is under 0.01 eV. The first transition at that point whose mean Kane energy is 1 eV or more lies 2.29 eV higher.", "Some polarisation reaches 1 per μm at 2.67 eV, and at 2.80 eV all of them do, a spread of 0.12 eV. By axis, it is first reached at 2.80 eV across c and 2.67 eV along c. In between, the strongest absorption falls back to 1.4 per μm, at 2.79 eV.", "Up to 10 eV, the mean ε₂, smoothed, has 6 peaks, of which the lowest in energy and the most prominent are 0.29 at 3.0 eV, 5.3 at 5.4 eV, 6.0 at 6.5 eV and 3.6 at 8.7 eV.", "The mean index rises by 0.0843 from 656 to 486 nm, for an Abbe number of 14.3, which doesn't count, since the crystal absorbs at or near those wavelengths.", "Sunlight (AM1.5G) offers 5.0 mA/cm² above the band gap of 2.61 eV, of which a film 500 nm thick on a mirror, with no reflection at its front, absorbs 2.7. With only the radiative loss of a perfect absorber with that gap, a film's efficiency would be 5.7%."]}, "run_times": {"this_property": ["HSE06 single point with band energies (52 atoms, 16 k-points, bands at 3 k-points, spin-polarised): 3.1 min on 32 vCPUs (AMD EPYC).", "r²SCAN+U single point with independent-particle optics, 2 runs (52 atoms, 4×4×4 k-mesh, spin-polarised): 3.6 min (1 k-point for the optics, 182 empty bands) and 89 min (257 empty bands) on 16 vCPUs (AMD EPYC).", "Together these used 26 vCPU-hours."]}}